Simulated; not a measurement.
{"formula": "SrBi4Fe5O15", "space_group": "P1", "property": "orbital make-up of the electronic states", "method": {"name": "r²SCAN+U (U = 2.5 eV on Fe), with Löwdin's projections of the states", "program": "our DFT code", "known_error": "In our tests on eleven compounds of Cr to Ni, VASP's U, which acts on other orbitals than our DFT code's, gave the d states 1 to 9 points more of the valence edge, in one made the lowest empty state another band's, and moved the d states' centre up by up to 0.4 eV and the anion's p down by up to 0.6 in the five where those were compared, while another choice of orbitals often changes a share by 10 to 60% of itself."}, "notes": ["Our DFT code projects the states on free atoms' orbitals, made orthogonal by Löwdin's method, and our own script averages over energy, so counts and shares are approximate.", "A shell's centre is the mean energy of the middle 80% of its filled states, over all its element's atoms, and its marks are the means around their 10% and 90% points. Its count includes its share of the bonds, so a formally empty shell has one too.", "What a shell has below the lowest energy that is counted, as in the 2s bands of N, O and F, is left out, so its count can be short.", "Energies are from the valence-band top, and states are counted down to −12 eV, or −17 for Bi 6s. A shell may have gaps between its marks, so its centre is a mean and needn't be a level. Weight in a distant band can pull a mark far out, and the centre too.", "The U lowers the filled states of the shell that it acts on and raises the empty ones, so these figures depend on its size.", "The shares of the highest filled and the lowest empty state are means over any states that are degenerate with them. Those within 0.3 eV can differ, since a flatter band nearby can outweigh that state.", "The rest of the states lies in shells that aren't named, such as most elements' outer s, or in no orbital, as between the atoms. Most metals' empty p shells aren't projected on, so their neighbours' counts and shares take in part of that weight.", "The empty d shell of Sr is projected on for the shares, and not for the counts.", "The d shell of Sr is wide enough to take in part of the neighbours' states, so its weight in the filled states can be too high.", "These states are calculated without spin–orbit coupling, which would split Bi 6p.", "The remaining notes are on the crystal's structure and ground state.", "In our tests on oxides, the gap in r²SCAN with a U missed measured ones by 0.5 eV on average, and was about as often too wide as too narrow.", "r²SCAN+U can choose the wrong magnetic order, or give one to a crystal that really has none."], "caution": "The crystal's structure or ground state is in some doubt; see the notes after the results.", "values": {"filled_shells": {"Bi 6s": {"electrons_per_atom": 1.7, "centre_eV": -8.36, "lower_mark_eV": -9.7, "upper_mark_eV": -1.4}, "Bi 6p": {"electrons_per_atom": 1.4, "centre_eV": -3.4, "lower_mark_eV": -5.6, "upper_mark_eV": -1.2}, "Fe 3d": {"electrons_per_atom": 5.7, "centre_eV": -5.29, "lower_mark_eV": -6.7, "upper_mark_eV": -1.4}, "O 2p": {"electrons_per_atom": 5.1, "centre_eV": -2.53, "lower_mark_eV": -5.6, "upper_mark_eV": -0.6}}, "shares_within_0.3_eV_of_the_valence_band_top_percent": {"O 2p": 76, "Fe 3d": 14, "Bi 6s": 5, "Bi 6p": 3, "the rest": 2}, "shares_within_0.3_eV_of_the_conduction_band_bottom_percent": {"O 2p": 64, "Fe 3d": 29, "Bi 6p": 1, "Bi 6s": 1, "the rest": 5}, "shares_of_the_highest_filled_state_percent": {"O 2p": 75, "Bi 6s": 14, "Bi 6p": 5, "Fe 3d": 4, "the rest": 2}, "shares_of_the_lowest_empty_state_percent": {"O 2p": 61, "Fe 3d": 30, "Bi 6p": 1, "Bi 6s": 1, "the rest": 7}, "other_spins_edge_below_the_valence_band_top_eV": 0.06, "other_spins_edge_above_the_conduction_band_bottom_eV": 1.87, "top_and_bottom_have_opposite_spins": true}, "structure": {"cell": {"a": 5.346, "b": 7.036, "c": 9.986, "alpha": 113.95, "beta": 102.93, "gamma": 91.6}, "sites": [["Sr", "1a", 0.0057, -0.0076, 0.0233], ["Bi", "1a", 0.2543, 0.798, 0.4465], ["Bi", "1a", 0.452, 0.5977, 0.8583], ["Bi", "1a", 0.6413, 0.3804, 0.2525], ["Bi", "1a", 0.8501, 0.1722, 0.646], ["Fe", "1a", 0.181, 0.287, 0.4118], ["Fe", "1a", 0.3929, 0.0927, 0.8195], ["Fe", "1a", 0.5696, 0.9025, 0.2094], ["Fe", "1a", 0.7805, 0.6878, 0.6175], ["Fe", "1a", 0.9852, 0.4941, 1.0217], ["O", "1a", 0.0187, 0.3988, 0.1704], ["O", "1a", 0.0593, 0.9148, 0.6669], ["O", "1a", 0.1462, 0.302, 0.87], ["O", "1a", 0.2263, 0.1839, 0.5588], ["O", "1a", 0.2712, 0.7133, 0.0786], ["O", "1a", 0.3691, 0.123, 0.2647], ["O", "1a", 0.4468, 0.5268, 0.4688], ["O", "1a", 0.4744, -0.0159, 0.9614], ["O", "1a", 0.5606, 0.9238, 0.6603], ["O", "1a", 0.6236, 0.8388, 0.3798], ["O", "1a", 0.657, 0.3255, 0.8697], ["O", "1a", 0.7485, 0.7151, 0.0731], ["O", "1a", 0.8219, 0.636, 0.7882], ["O", "1a", 0.8452, 0.1138, 0.2631], ["O", "1a", 0.9403, 0.5027, 0.4647]], "relaxed_in": "r²SCAN+U (U = 2.5 eV on Fe)", "starting_structure": "a calculated one from the Materials Project"}, "ground_state": {"method": "r²SCAN+U", "program": "our DFT code", "energy_above_hull_meV_per_atom": 37, "magnetic_order": "ferrimagnetic"}, "notes_on_the_results": {"notes": ["The remaining notes are on the crystal's structure and ground state.", "The crystal's relaxation moved far from the starting structure.", "The electrons with a U may settle in several states, and this is the lowest that a search found in this cell."]}, "run_times": {"this_property": ["Our DFT code, r²SCAN+U single point with density of states, 2 runs (25 atoms, 120 k-points, 693-point k-mesh for the density of states, spin-polarised): 8.7 to 8.9 min each on 16 vCPUs (AMD EPYC).", "Of these, the runs added for the analysis of the shells (methods run: r²SCAN+U) used 2.4 vCPU-hours.", "Of these, the runs added for the analysis of the band edges (methods run: r²SCAN+U) used 2.3 vCPU-hours.", "A calculation may also rest on runs that weren't added for it."]}}